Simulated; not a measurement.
{"formula": "PbSe", "space_group": "Cm", "property": "band gap under pressure", "method": {"name": "r²SCAN+rVV10, from cells of slightly less and more volume with the shape and atoms relaxed, at 0 K", "program": "dft", "known_error": "In our tests of r²SCAN on nine mostly stiff crystals without moments, the gap's dE/d ln V was on average 1.0 eV from the measured one and its dE/dP 7 meV per GPa, though a soft crystal's error per GPa can be many times that."}, "notes": ["The slopes leave out spin–orbit coupling, which can change them.", "The remaining notes are on the crystal's structure and ground state.", "Without spin–orbit coupling, the gap in r²SCAN+rVV10 of a compound of Pb, Bi or Po can be far wider than the real one, as it is in PbTe and Bi₂Te₃.", "With spin–orbit coupling a gap in r²SCAN+rVV10 is usually too narrow, so it needn't be nearer the real one than the gap without."], "values": {"gap_slope_with_pressure_meV_per_GPa": null, "gap_slope_with_log_volume_eV": null, "least_direct_gap_slope_with_log_volume_eV": 3.07, "hydrostatic_bulk_modulus_GPa": 30.4}, "measured": ["Measured on PbSe (phase not stated): bulk modulus 54.1 GPa (298 K, adiabatic).", "Measured on PbSe (rock salt, Fm-3m): bulk modulus 47.9 GPa (298 K, high-pressure neutron powder diffraction).", "Measured on PbSe (Fm-3m): bulk modulus 48.5 GPa."], "structure": {"cell": {"a": 11.742, "b": 4.222, "c": 8.009, "beta": 116.09}, "sites": [["Pb", "2a", 0, 0, 0], ["Pb", "2a", 0.1519, 0, 0.6566], ["Pb", "2a", 0.3314, 0, 0.2956], ["Se", "2a", 0.4095, 0, 0.7272], ["Se", "2a", 0.5954, 0, 0.3771], ["Se", "2a", 0.7672, 0, 0.02]], "relaxed_in": "r²SCAN+rVV10", "starting_structure": "a calculated one from the Alexandria database"}, "ground_state": {"method": "r²SCAN+rVV10", "program": "dft", "energy_above_hull_meV_per_atom": 77, "band_gap_eV": 1.18, "band_gap_with_spin_orbit_eV": 0.75, "magnetic_order": "none"}, "notes_on_the_results": {"notes": ["With 2% less and more volume (steps of 0.02 in ln V), and the shape and atoms relaxed, the pressure changes by +0.65 and −0.57 GPa, which is a bulk modulus of 30.4 GPa. Each 1% of volume changes a by 0.47%, b by 0.28% and c by 0.35%, and the angles too.", "The r²SCAN+rVV10 gap changes by −108 meV when squeezed and by +93 meV when stretched. Those make no single slope, as the bottom of the conduction bands moves to another k-point when stretched. The squeezed side alone gives a dE/d ln V of 5.40 eV and the stretched side 4.65, and neither counts as a result.", "The least direct gap changes by −62 meV when squeezed and by +61 meV when stretched, so its dE/d ln V is 3.07 eV and its dE/dP is −100.9 meV per GPa.", "The remaining notes are on the crystal's structure and ground state.", "The crystal lies 77 meV per atom above another structure of this formula, a measured one (COD 9011360) in space group Fm-3m."]}, "run_times": {"this_property": ["r²SCAN+rVV10 relaxation in a fixed cell, 7 runs (6 atoms, 240 k-points): from 8 s (3 steps) to 32 s (4 steps) on 16 vCPUs, summing to 2.0 min.", "r²SCAN+rVV10 single point with band energies, 3 runs (6 atoms, 60 k-points): from 19 s (bands at 63 k-points) to 20 s (bands at 64 k-points) on 4 vCPUs (Intel Xeon), summing to 58 s.", "Together these used 37 vCPU-minutes."]}}